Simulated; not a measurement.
{"formula": "CsBC4N4", "space_group": "I4_1/a", "property": "relaxed structure and formation energy", "method": {"name": "r²SCAN", "program": "dft", "known_error": "On compounds other than oxides and halides in our tests, it missed measured formation enthalpies by 0.06 eV per atom and volumes by 1.6% on average. Its competing phases and elements may have used any of our builds. Put on one zero, their energies agreed within 0.13 meV per atom in nine of ten, but about one magnetic run in fifty ended in another state."}, "notes": ["A learned potential took the relaxation's first steps, and DFT finished it. No distortion of lower symmetry was looked for, except any that an order of spins or orbitals brings, so the crystal may be unstable against one.", "The hull is built from a list of measured and predicted phases of these elements, in the same method. Most of those were relaxed by a learned potential and then loosely by DFT, which in a few left the potential's cell as it was.", "Our list of phases has no other structure of this formula, so none was compared.", "The gap in r²SCAN is typically 20 to 30% too narrow, by our tests."], "values": {"formation_energy_eV_per_atom": -0.041, "energy_above_hull_meV_per_atom": 385, "cohesive_energy_eV_per_atom": 5.69, "band_gap_eV": 6.76, "gap_is_direct": false, "least_direct_gap_eV": 6.79, "density_g_per_cm3": 2.01, "volume_Å3_per_atom": 20.48, "magnetic_order": "none", "dimensions_of_bonding": 3, "is_polar": false, "nearest_neighbours_Å": {"C–N": 1.15, "B–C": 1.59, "Cs–N": 3.25}, "neighbours": {"Cs": "8 N (4 at 3.25 and 4 at 3.33 Å)", "B": "4 C at 1.59 Å", "C": "1 N at 1.15 Å and 1 B at 1.59 Å (N–C–B 179°)", "N": "1 C at 1.15 Å and 2 Cs at 3.25 and 3.33 Å"}, "lowest_mixture_of_other_formulas": [{"formula": "CsC2N3", "space_group": "P1", "share_of_atoms": 0.6, "formation_energy_eV_per_atom": -0.25, "structure_is_from": "our own calculations"}, {"formula": "BN", "space_group": "P6_3/mmc", "share_of_atoms": 0.2, "formation_energy_eV_per_atom": -1.379, "structure_is_from": "the Materials Project"}, {"formula": "C", "share_of_atoms": 0.2}], "energy_above_that_mixture_meV_per_atom": 385}, "measured": ["Measured at an unlisted temperature: a = 7.300 Å and c = 15.340 Å (Küppers et al., Inorganic Chemistry, 2005; COD 4308582). The relaxed volume is 0.2% larger. In the measured cell, the relaxed fractional coordinates put every atom within 0.07 Å of its measured place.", "Measured on CsB(CN)4 (phase not stated): density 2.013 g/cm³ (from X-ray cell).", "Measured: volume 20.44 Å³/atom (293 K, diffraction)."], "structure": {"origin_choice": 2, "cell": {"a": 7.343, "c": 15.198}, "sites": [["Cs", "4a", 0, 0.25, 0.125], ["B", "4b", 0, 0.25, 0.625], ["C", "16f", 0.1082, 0.109, 0.6843], ["N", "16f", 0.1887, 0.0052, 0.726]], "relaxed_in": "r²SCAN", "before_relaxation": {"source": "a measured one from the Crystallography Open Database", "space_group": "I4_1/a", "origin_choice": 2, "cell": {"a": 7.3, "c": 15.34}, "sites": [["Cs", "4a", 0, 0.25, 0.125], ["B", "4b", 0, 0.25, 0.625], ["C", "16f", 0.1042, 0.1059, 0.684], ["N", "16f", 0.1803, 0.0019, 0.7245]]}}, "notes_on_the_results": {"notes": ["The formation energy is relative to bcc Cs, α-rhombohedral B, graphite and N₂ molecules.", "No moments survive from a start with parallel spins.", "The band gap is indirect, from the zone-boundary point k = (0, 0, 1) to a point near k = (0.01, 0.49, 0). The least direct gap lies at a point near k = (0.03, 0.53, 0). Here k is in the reciprocal axes of the conventional cell."]}, "run_times": {"relaxation_and_ground_state": ["r²SCAN single point (20 atoms, 3×3×3 k-mesh, spin-polarised): 13 s on 4 vCPUs (AMD EPYC).", "r²SCAN single point (20 atoms, 5×5×5 k-mesh): 8 s on 16 vCPUs (AMD EPYC).", "r²SCAN relaxation (20 atoms, 3×3×3 k-mesh, 5 steps): 9 s on 16 vCPUs (AMD EPYC).", "r²SCAN single point with band energies (20 atoms, 3×3×3 k-mesh, bands at 26 k-points): 7 s on 16 vCPUs (AMD EPYC).", "r²SCAN single point with band energies (20 atoms, 3×3×3 k-mesh, bands at 14 k-points): 11 s on 4 vCPUs (AMD EPYC).", "Together these used 8.0 vCPU-minutes."]}}